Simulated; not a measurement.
{"formula": "Cu9Ga2Ge", "space_group": "P4/mmm", "property": "optical response and colour of a metal", "method": {"name": "r²SCAN", "program": "dft", "known_error": "In our tests on 21 metals, its reflectance near 633 nm missed the measured one by 4 percentage points in the median, but by 19 to 28 in copper, TiN and AuAl₂, and in an earlier test by 38 in VN."}, "notes": ["The spectrum is that of independent particles, without local fields or spin–orbit coupling. The free electrons' damping isn't calculated, but taken as 0.1 eV. The transitions between bands are smeared by 0.1 eV, and their lifetimes, which would smooth peaks and dips, are left out.", "A reflectance is a flat surface's at normal incidence, and the colour is that of its mirror reflection in daylight. They and ε are means over polarisations. The film is free-standing and has that mean ε, and the sunlight is AM1.5G. The sphere is far smaller than the wavelength, and a value for a range is a mean over photon energy.", "r²SCAN puts the filled d bands of Cu too high, so any transitions from them begin too low, in a true metal by some tenths of an eV.", "The lowest plasmon is taken as the first energy at which ε₁ rises through zero with an ε₂ under 2, or under 5 if that zero is sharp. The strongest peak of energy loss can lie far higher. Over 8 eV ε₁ often grazes zero, so the plasmon can be many eV wide, and another zero could have counted. Its energy hasn't been tested against measurement."], "structure": {"cell": {"a": 3.66, "c": 10.939}, "sites": [["Cu", "1a", 0, 0, 0], ["Cu", "2e", 0, 0.5, 0.5], ["Cu", "2g", 0, 0, 0.3329], ["Cu", "4i", 0, 0.5, 0.1671], ["Ga", "2h", 0.5, 0.5, 0.334], ["Ge", "1c", 0.5, 0.5, 0]], "relaxed_in": "r²SCAN", "starting_structure": "a calculated one from the Alexandria database"}, "values": {"unscreened_plasma_energy_of_free_electrons_eV": 7.86, "least_unscreened_plasma_energy_over_polarisations_eV": 7.55, "polarisation_of_plasmon_and_onset": "none, as they are those of the mean ε", "lowest_plasmon_eV": 16.62, "interband_onset_eV": null, "reflectance_percent": {"450 nm": 55, "550 nm": 75, "633 nm": 80, "650 nm": 80}, "permittivity_at_633_nm": {"ε1": -18, "ε2": 11}, "interband_ε2": {"0.5 eV": 51, "0.75 eV": 42, "1 eV": 19, "1.25 eV": 13, "1.5 eV": 15, "2 eV": 9.3, "3 eV": 7.1, "5 eV": 6.7}, "plasmonic_quality_−ε1/ε2_at_633_nm": 1.7, "colour_CIELAB": {"L*": 89, "a*": -2, "b*": 15, "C*": 15}, "sunlight_absorbed_by_an_opaque_piece_percent": 21, "daylight_through_a_10_nm_film_percent": 36, "width_of_hyperbolic_range_eV": 0.0, "absorption_of_a_small_sphere_in_water_um2_per_um3": {"400 to 700 nm": 25, "700 to 1350 nm": 2.2}, "mean_interband_ε2_from_800_to_2500_nm": 25}, "ground_state": {"method": "r²SCAN", "program": "dft", "energy_above_hull_meV_per_atom": 22, "magnetic_order": "none"}, "notes_on_the_results": {"notes": ["The free electrons' plasma energy is 7.86 eV (8.0 across c and 7.6 along c). The mean ε₁ first rises through zero at 3.56 eV, but with an ε₂ of 8.1 that is too damped to count as a plasmon. The lowest zero that is sharp, or has little loss, is the plasmon at 16.62 eV.", "Up to 8 eV, the mean ε₂ of the transitions between bands has a local peak of 10 at 3.9 eV. It is already over 1 at 0.3 eV, the lowest energy that is looked at, so no onset is given. A clear window, in which it stays under 1 just above the plasmon, is looked for only where the plasmon lies under 5 eV.", "Between 0.5 and 5 eV, a small sphere of it in water absorbs with its most prominent peak at 2.82 eV, where its cross-section for each volume is 45 μm² per μm³ and ε is −3.9 + 6.5i for the polarisation that absorbs most. By 5 eV that cross-section has risen further, to 71. The sphere's plasmon needs ε₁ near −3.5 and a small ε₂.", "From 3.53 eV to 3.73 eV, ε₁ is negative for one polarisation and positive for another. But to count as hyperbolic it has to be larger in size than ε₂ in both, and no such range is 0.05 eV wide. Within that stretch it comes nearest at 3.64 eV, where ε is 0.62 + 9.2i across c and −0.68 + 8.6i along c."]}, "run_times": {"this_property": ["r²SCAN single point with independent-particle optics (12 atoms, 392 k-points, 157 bands, k·p interpolation between the k-points): 2.0 min on 4 vCPUs (AMD EPYC)."]}}